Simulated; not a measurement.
{"formula": "AlPO4", "space_group": "P3_121", "property": "spin–orbit splittings at the band edges", "method": {"name": "r²SCAN with spin–orbit coupling", "program": "dft", "known_error": "In our tests on 11 semiconductors with no atom heavier than tellurium, r²SCAN's split-off energies were typically 5% under the measured ones (in Carrier and Wei, arXiv:cond-mat/0403409), while its gaps are usually too narrow, and its spin splittings have had only one test against measurement (Sakano et al., arXiv:1205.3005)."}, "notes": ["The bands, and so the gap, were made self-consistent with spin–orbit coupling, with no atom moved.", "The remaining notes are on the crystal's structure and ground state.", "The gap in r²SCAN is typically 20 to 30% too narrow, by our tests."], "structure": {"cell": {"a": 4.952, "c": 10.972}, "sites": [["Al", "3a", 0.4658, 0, "1/3"], ["P", "3b", 0.4659, 0, "5/6"], ["O", "6c", 0.1229, 0.7069, 0.2694], ["O", "6c", 0.1557, 0.7413, 0.7833]], "relaxed_in": "r²SCAN", "starting_structure": "a measured one from the Crystallography Open Database"}, "values": {"r²SCAN_gap_without_the_coupling_eV": 6.53, "r²SCAN_gap_with_the_coupling_eV": 6.53, "valence_top_at": "K", "conduction_bottom_at": "Γ", "valence_spin_splitting_meV": 0, "conduction_spin_splitting_meV": 0, "conduction_spin_splitting_coefficient_α_eV_Å": "under 0.05"}, "measured": ["Measured on AlPO4 (phase not stated): optical gap 8.1 eV."], "ground_state": {"method": "r²SCAN", "program": "dft", "energy_above_hull_meV_per_atom": 0, "magnetic_order": "none"}, "notes_on_the_results": {"notes": ["Without the coupling, neither edge is a threefold level that lies clear of the other bands, so no split-off energy is given.", "Spins at the valence edge: the band's two branches lie within 1 meV of each other. The edge is a valley away from the k-points at which time reversal makes them meet, so it has no linear coefficient.", "Spins at the conduction edge: the band's two branches lie within 1 meV of each other. Near Γ they have no splitting that is linear in k, or one with a coefficient under 0.05 eV Å."]}, "run_times": {"this_property": ["r²SCAN+SOC single point with band energies (18 atoms, 75 k-points, with a search for the band edges over many further k-points): 52 s on 16 vCPUs (Intel Xeon)."]}}